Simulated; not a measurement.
{"formula": "Sr2TbPaP4", "space_group": "P2/m", "property": "refractive index and optical absorption", "method": {"name": "r²SCAN+rVV10 by independent particles, moved to HSE06's gap, without excitons, local fields, phonons or spin–orbit coupling", "program": "our DFT code", "known_error": "We have no test with 4f electrons held in the core, and in our tests on 54 other crystals with direct gaps over 1.2 eV, it missed the refractive index measured below the gap by 3% on average."}, "notes": ["If p, d or f levels of Pa form a band edge, spin–orbit coupling mixes them, which can brighten a weak or forbidden transition, though not one that parity forbids, and can shrink the spread between polarisations. The 4f electrons of Tb are held in the core, so every transition from or to them is missing, and the real crystal can absorb light below these onsets. r²SCAN+rVV10 misplaces the f levels of Pa, so the transitions from or to them are unreliable.", "The remaining notes are on the crystal's structure and ground state.", "Few compounds of Pa have been made, so a missing competing phase is likelier than usual.", "Tb is calculated as trivalent, with its 4f electrons held in the core, so their moment and levels are left out. Its PAW file is pslibrary's, regenerated with an added f projector that was set by agreement with VASP.", "The ground state's values with spin–orbit coupling are our DFT code's without it, plus the changes that VASP finds in r²SCAN, since our DFT code can't add it with our PAW files that hold 4f electrons in the core."], "caution": "Some of these results are doubtful; see the notes after them.", "structure": {"cell": {"a": 7.126, "b": 4.158, "c": 7.327, "beta": 108.9}, "sites": [["Sr", "1a", 0, 0, 0], ["Sr", "1e", 0.5, 0.5, 0], ["Tb", "1f", 0, 0.5, 0.5], ["Pa", "1g", 0.5, 0, 0.5], ["P", "2m", 0.2506, 0, 0.7184], ["P", "2n", 0.269, 0.5, 0.2838]], "relaxed_in": "r²SCAN+rVV10", "starting_structure": "a calculated one from the Alexandria database"}, "values": {"refractive_index_at_long_wavelengths": 3.41, "electronic_permittivity": 11.7, "refractive_index_at_589_nm": 3.57, "refractive_index_at_589_nm_by_polarisation": {"perpendicular to the ab plane": 3.22, "along b": 3.65, "along a": 3.81}, "birefringence_at_long_wavelengths": 0.277, "birefringence_at_589_nm": 0.587, "abbe_number": null, "onset_of_direct_absorption_at_1_per_μm_eV": 0.89, "onset_above_band_gap_eV": 0.18, "onset_of_direct_absorption_at_10_per_μm_eV": 1.54, "direct_absorption_at_589_nm_per_μm": 34, "efficiency_of_an_ideal_solar_cell_0.5_μm_thick_by_direct_absorption_percent": 20.4}, "ground_state": {"method": "r²SCAN+rVV10", "program": "our DFT code", "energy_above_hull_meV_per_atom": 10, "magnetic_order_without_4f_moments": "none"}, "notes_on_the_results": {"notes": ["Every transition is moved up by 0.20 eV, which makes the least direct gap 0.77 eV, as in HSE06. The band gap in HSE06 is 0.71 eV, and without phonons nothing is absorbed between the two.", "The transition across r²SCAN+rVV10's least direct gap, at Γ, is weak: its Kane energy 2|p|²/m is 0.34 eV, as a mean over polarisations. The first transition at that point whose mean Kane energy is 1 eV or more lies 1.98 eV higher.", "Some polarisation reaches 1 per μm at 0.80 eV, and at 1.43 eV all of them do, a spread of 0.62 eV. The first polarisation lies along b and the last at 22° from c, 90° apart.", "Up to 8 eV, the mean ε₂, smoothed by 0.1 eV, has peaks of 11 at 2.5 eV and 9.1 at 5.8 eV.", "Light of 589 nm lies above the direct gap, so the index there is the real part of a complex one, which we haven't tested and which can change fast with the wavelength. The mean index doesn't rise from 656 nm to 486, where it is 3.88 and 3.20, so it has no Abbe number.", "Sunlight (AM1.5G) offers 60.1 mA/cm² above the band gap of 0.71 eV, of which a film 500 nm thick on a mirror, with no reflection at its front, absorbs 51.5 by direct transitions. With only the radiative loss of a perfect absorber with that gap, a film's efficiency would be 20.4%.", "The onsets share the error of HSE06's gap. We have no test on a narrow gap among heavy atoms with 4f electrons in the core, and in our tests on 56 compounds of Tl, Pb or Bi, HSE06 without spin–orbit coupling missed the measured gap by 0.5 eV on average, and was usually too wide.", "The remaining notes are on the crystal's structure and ground state.", "The ground state's band edges weren't searched for again with spin–orbit coupling, so its gap with that may be too wide.", "In r²SCAN+rVV10, a gap as narrow as this crystal's is often half the real one, or less."]}, "run_times": {"this_property": ["Our DFT code, HSE06 single point with band energies (8 atoms, 80 k-points, bands at 4 k-points): 2.6 min on 16 vCPUs (Intel Xeon).", "Our DFT code, r²SCAN+rVV10 single point with independent-particle optics (8 atoms, 150 k-points, 97 bands, k·p interpolation between the k-points): 1.8 min on 4 vCPUs (Intel Xeon).", "Our DFT code, r²SCAN+rVV10 single point with independent-particle optics (8 atoms, 150 k-points, 1 k-point for the optics, 40 empty bands): 64 s on 4 vCPUs (Intel Xeon).", "Together these used 54 vCPU-minutes."]}}